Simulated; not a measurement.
{"series": "Ions by the loss of H from the primary amines RNH2, in the gas", "what_changes": "the group R", "about": "These values are gathered from the members' own records, and the series may have further members that aren't given here. A pair of members is compared in the methods that have both. The methods disagree on it if two put it in opposite orders, each by more than any stated margin, and it's otherwise too close to tell if one is within that margin. Signs are counted likewise. A percentage is null where the mean size is within the margin. Agreement between methods doesn't show that they're right.", "quantities": [{"quantity": "the threshold at 0 K of dissociative attachment, with the electron on what is lost, in eV", "methods_and_checks": ["A threshold is the least energy that an electron has to bring for the parts at rest, with no barrier or resonance calculated, and a negative one means that the step gives out energy. Single points in PySCF, in a triple-zeta basis with diffuse functions (quadruple zeta for CCSD(T)), on ωB97X-D3(BJ) structures, with a shared spin–orbit shift and, unless the value is vertical, zero-point energy. A member may never have been made. Each ion has the lowest form that any start reached. Other isomers weren't searched for, and may lie lower. Thresholds of attachment aren't checked against measurements."], "members": [{"member": "e⁻ + NH3 → NH2 + H⁻", "ωB97M-V": 3.78, "PBE0-D3(BJ)": 3.83, "r²SCAN-D4": 3.68, "B2GP-PLYP-D3(BJ)": 3.94, "CCSD(T)": 3.81}, {"member": "e⁻ + MeNH2 → CH2NH2 + H⁻", "ωB97M-V": 3.13, "PBE0-D3(BJ)": 3.17, "r²SCAN-D4": 3.02, "B2GP-PLYP-D3(BJ)": 3.32, "CCSD(T)": 3.22}, {"member": "e⁻ + MeNH2 → NHMe + H⁻", "ωB97M-V": 3.42, "PBE0-D3(BJ)": 3.46, "r²SCAN-D4": 3.29, "B2GP-PLYP-D3(BJ)": 3.61, "CCSD(T)": 3.49}, {"member": "e⁻ + EtNH2 → CH3CHNH2 + H⁻", "ωB97M-V": 3.08, "PBE0-D3(BJ)": 3.1, "r²SCAN-D4": 2.95, "B2GP-PLYP-D3(BJ)": 3.26, "CCSD(T)": 3.17}, {"member": "e⁻ + EtNH2 → NH2CH2CH2 + H⁻", "ωB97M-V": 3.54, "PBE0-D3(BJ)": 3.57, "r²SCAN-D4": 3.4, "B2GP-PLYP-D3(BJ)": 3.71, "CCSD(T)": 3.58}, {"member": "e⁻ + EtNH2 → NHEt + H⁻", "ωB97M-V": 3.42, "PBE0-D3(BJ)": 3.46, "r²SCAN-D4": 3.29, "B2GP-PLYP-D3(BJ)": 3.61, "CCSD(T)": 3.48}, {"member": "e⁻ + nPrNH2 → CH3CH2CH2NH + H⁻", "ωB97M-V": 3.41, "PBE0-D3(BJ)": 3.46, "r²SCAN-D4": 3.29, "B2GP-PLYP-D3(BJ)": 3.6, "CCSD(T)": 3.48}, {"member": "e⁻ + nPrNH2 → CH3CH2CHNH2 + H⁻", "ωB97M-V": 3.08, "PBE0-D3(BJ)": 3.1, "r²SCAN-D4": 2.96, "B2GP-PLYP-D3(BJ)": 3.27, "CCSD(T)": 3.18}, {"member": "e⁻ + iPrNH2 → (CH3)2CNH2 + H⁻", "ωB97M-V": 3.03, "PBE0-D3(BJ)": 3.02, "r²SCAN-D4": 2.88, "B2GP-PLYP-D3(BJ)": 3.21, "CCSD(T)": 3.14}, {"member": "e⁻ + iPrNH2 → CH3CH(CH2)NH2 + H⁻", "ωB97M-V": 3.56, "PBE0-D3(BJ)": 3.59, "r²SCAN-D4": 3.43, "B2GP-PLYP-D3(BJ)": 3.73, "CCSD(T)": 3.61}, {"member": "e⁻ + iPrNH2 → NHiPr + H⁻", "ωB97M-V": 3.47, "PBE0-D3(BJ)": 3.51, "r²SCAN-D4": 3.34, "B2GP-PLYP-D3(BJ)": 3.65, "CCSD(T)": 3.54}, {"member": "e⁻ + nBuNH2 → CH3CH2CH2CH2NH + H⁻", "ωB97M-V": 3.42, "PBE0-D3(BJ)": 3.46, "r²SCAN-D4": 3.29, "B2GP-PLYP-D3(BJ)": 3.61, "CCSD(T)": 3.49}, {"member": "e⁻ + nBuNH2 → CH3CH2CH2CHNH2 + H⁻", "ωB97M-V": 3.1, "PBE0-D3(BJ)": 3.13, "r²SCAN-D4": 2.98, "B2GP-PLYP-D3(BJ)": 3.29, "CCSD(T)": 3.19}, {"member": "e⁻ + tBuNH2 → CH3C(CH2)(CH3)NH2 + H⁻", "ωB97M-V": 3.55, "PBE0-D3(BJ)": 3.57, "r²SCAN-D4": 3.39, "B2GP-PLYP-D3(BJ)": 3.72, "CCSD(T)": 3.6}, {"member": "e⁻ + tBuNH2 → NHtBu + H⁻", "ωB97M-V": 3.49, "PBE0-D3(BJ)": 3.52, "r²SCAN-D4": 3.36, "B2GP-PLYP-D3(BJ)": 3.67, "CCSD(T)": 3.55}, {"member": "e⁻ + nHexNH2 → CH3CH2CH2CH2CH2CH2NH + H⁻", "ωB97M-V": 3.44, "PBE0-D3(BJ)": 3.48, "r²SCAN-D4": 3.32, "B2GP-PLYP-D3(BJ)": 3.64, "CCSD(T)": 3.51}, {"member": "e⁻ + nHexNH2 → CH3CH2CH2CH2CH2CHNH2 + H⁻", "ωB97M-V": 3.1, "PBE0-D3(BJ)": 3.11, "r²SCAN-D4": 2.97, "B2GP-PLYP-D3(BJ)": 3.29, "CCSD(T)": 3.2}, {"member": "e⁻ + H2NCH2CH2NH2 → NH2CH2CH2NH + H⁻", "ωB97M-V": 3.42, "PBE0-D3(BJ)": 3.46, "r²SCAN-D4": 3.29, "B2GP-PLYP-D3(BJ)": 3.61, "CCSD(T)": 3.48}, {"member": "e⁻ + H2NCH2CH2NH2 → NH2CHCH2NH2 + H⁻", "ωB97M-V": 3.04, "PBE0-D3(BJ)": 3.06, "r²SCAN-D4": 2.92, "B2GP-PLYP-D3(BJ)": 3.23, "CCSD(T)": 3.14}, {"member": "e⁻ + aniline → C6H6N (SMILES [NH]c1ccccc1) + H⁻", "note": "In the reference determinant of B2GP-PLYP-D3(BJ), C6H6N (SMILES [NH]c1ccccc1) is a mixture of spins (⟨S²⟩ is 0.98, against 0.75 for a pure doublet), which makes B2GP-PLYP-D3(BJ) less sure.", "ωB97M-V": 3.13, "PBE0-D3(BJ)": 3.2, "r²SCAN-D4": 3.03, "B2GP-PLYP-D3(BJ)": 3.48, "CCSD(T)": 3.16}], "agreement": {"margin": 0.05, "all methods": {"on_each_member's_sign": {"agree": 20, "disagree": 0}, "on_each_pair's_order": {"agree": 135, "disagree": 1, "too_close_to_tell": 54}}, "PBE0-D3(BJ) against ωB97M-V": {"on_each_member's_sign": {"agree": 20, "disagree": 0}, "on_each_pair's_order": {"agree": 141, "disagree": 0, "too_close_to_tell": 49}, "mean_difference": 0.0325, "mean_absolute_difference_as_percent_of_the_mean_size": 1.0, "mean_absolute_difference_in_changes_between_members_as_percent_of_their_mean_size": 7.3}, "r²SCAN-D4 against ωB97M-V": {"on_each_member's_sign": {"agree": 20, "disagree": 0}, "on_each_pair's_order": {"agree": 140, "disagree": 0, "too_close_to_tell": 50}, "mean_difference": -0.127, "mean_absolute_difference_as_percent_of_the_mean_size": 3.8, "mean_absolute_difference_in_changes_between_members_as_percent_of_their_mean_size": 6.1}, "B2GP-PLYP-D3(BJ) against ωB97M-V": {"on_each_member's_sign": {"agree": 20, "disagree": 0}, "on_each_pair's_order": {"agree": 142, "disagree": 0, "too_close_to_tell": 48}, "mean_difference": 0.192, "mean_absolute_difference_as_percent_of_the_mean_size": 5.8, "mean_absolute_difference_in_changes_between_members_as_percent_of_their_mean_size": 10.6}, "CCSD(T) against ωB97M-V": {"on_each_member's_sign": {"agree": 20, "disagree": 0}, "on_each_pair's_order": {"agree": 138, "disagree": 0, "too_close_to_tell": 52}, "mean_difference": 0.0705, "mean_absolute_difference_as_percent_of_the_mean_size": 2.1, "mean_absolute_difference_in_changes_between_members_as_percent_of_their_mean_size": 11.0}}}, {"quantity": "the threshold at 0 K of dissociative ionisation, in eV", "methods_and_checks": ["A threshold is the least energy that an electron has to bring for the parts at rest, with no barrier or resonance calculated, and a negative one means that the step gives out energy. Single points in PySCF, in a triple-zeta basis with diffuse functions (quadruple zeta for CCSD(T)), on ωB97X-D3(BJ) structures, with a shared spin–orbit shift and, unless the value is vertical, zero-point energy. A member may never have been made. Each ion has the lowest form that any start reached. Other isomers weren't searched for, and may lie lower. The check that follows covers only the members that are marked as within it. On 16 measured thresholds of dissociative ionisation (of halomethanes, three hydrides and three carbonyls), ωB97M-V is off by a mean of 0.25 eV (2.1%), which passes the limit of 3% that was set beforehand, as do its trends."], "members": [{"member": "e⁻ + NH3 → NH2⁺ + H + 2 e⁻", "note": "It's within the check.", "ωB97M-V": 15.65, "PBE0-D3(BJ)": 15.51, "r²SCAN-D4": 15.44, "B2GP-PLYP-D3(BJ)": 15.53, "CCSD(T)": 15.66}, {"member": "e⁻ + MeNH2 → CH2NH2⁺ + H + 2 e⁻", "note": "It's within the check.", "ωB97M-V": 10.13, "PBE0-D3(BJ)": 10.14, "r²SCAN-D4": 10.16, "B2GP-PLYP-D3(BJ)": 10.08, "CCSD(T)": 10.16}, {"member": "e⁻ + MeNH2 → NHMe⁺ (rearranged) + H + 2 e⁻", "note": "NHMe⁺ has 1 stretched or broken C–H bond (2.00 Å) and 1 new N–H contact at a bonding distance (1.02 Å). So this value isn't comparable with an intact ion's.", "ωB97M-V": 10.13, "PBE0-D3(BJ)": 10.14, "r²SCAN-D4": 10.16, "B2GP-PLYP-D3(BJ)": 10.08, "CCSD(T)": 10.16}, {"member": "e⁻ + EtNH2 → CH3CHNH2⁺ + H + 2 e⁻", "note": "It's within the check.", "ωB97M-V": 9.47, "PBE0-D3(BJ)": 9.43, "r²SCAN-D4": 9.43, "B2GP-PLYP-D3(BJ)": 9.43, "CCSD(T)": 9.57}, {"member": "e⁻ + EtNH2 → NH2CH2CH2⁺ (rearranged) + H + 2 e⁻", "note": "NH2CH2CH2⁺ has 1 stretched or broken C–H bond (2.09 Å) and 1 new C–H contact at a bonding distance (1.10 Å). So this value isn't comparable with an intact ion's.", "ωB97M-V": 9.47, "PBE0-D3(BJ)": 9.43, "r²SCAN-D4": 9.43, "B2GP-PLYP-D3(BJ)": 9.43, "CCSD(T)": 9.57}, {"member": "e⁻ + EtNH2 → NHEt⁺ (rearranged) + H + 2 e⁻", "note": "NHEt⁺ has 1 stretched or broken C–H bond (2.01 Å) and 1 new N–H contact at a bonding distance (1.02 Å). So this value isn't comparable with an intact ion's.", "ωB97M-V": 9.47, "PBE0-D3(BJ)": 9.43, "r²SCAN-D4": 9.43, "B2GP-PLYP-D3(BJ)": 9.43, "CCSD(T)": 9.57}, {"member": "e⁻ + nPrNH2 → CH3CH2CH2NH⁺ (rearranged) + H + 2 e⁻", "note": "CH3CH2CH2NH⁺ has 1 stretched or broken C–H bond (2.00 Å) and 1 new N–H contact at a bonding distance (1.02 Å). So this value isn't comparable with an intact ion's.", "ωB97M-V": 9.34, "PBE0-D3(BJ)": 9.29, "r²SCAN-D4": 9.3, "B2GP-PLYP-D3(BJ)": 9.3, "CCSD(T)": 9.45}, {"member": "e⁻ + nPrNH2 → CH3CH2CHNH2⁺ + H + 2 e⁻", "note": "It's within the check.", "ωB97M-V": 9.34, "PBE0-D3(BJ)": 9.29, "r²SCAN-D4": 9.3, "B2GP-PLYP-D3(BJ)": 9.3, "CCSD(T)": 9.45}, {"member": "e⁻ + iPrNH2 → (CH3)2CNH2⁺ + H + 2 e⁻", "note": "It's within the check.", "ωB97M-V": 9.0, "PBE0-D3(BJ)": 8.93, "r²SCAN-D4": 8.93, "B2GP-PLYP-D3(BJ)": 8.96, "CCSD(T)": 9.14}, {"member": "e⁻ + iPrNH2 → CH3CH(CH2)NH2⁺ (rearranged) + H + 2 e⁻", "note": "CH3CH(CH2)NH2⁺ has 1 stretched or broken C–H bond (2.11 Å) and 1 new C–H contact at a bonding distance (1.09 Å). So this value isn't comparable with an intact ion's.", "ωB97M-V": 9.0, "PBE0-D3(BJ)": 8.93, "r²SCAN-D4": 8.93, "B2GP-PLYP-D3(BJ)": 8.96, "CCSD(T)": 9.14}, {"member": "e⁻ + iPrNH2 → NHiPr⁺ (rearranged) + H + 2 e⁻", "note": "NHiPr⁺ has 1 stretched or broken C–H bond (2.01 Å) and 1 new N–H contact at a bonding distance (1.01 Å). So this value isn't comparable with an intact ion's.", "ωB97M-V": 9.0, "PBE0-D3(BJ)": 8.93, "r²SCAN-D4": 8.93, "B2GP-PLYP-D3(BJ)": 8.96, "CCSD(T)": 9.14}, {"member": "e⁻ + nBuNH2 → CH3CH2CH2CH2NH⁺ (rearranged) + H + 2 e⁻", "note": "CH3CH2CH2CH2NH⁺ has 1 stretched or broken C–H bond (2.01 Å) and 1 new N–H contact at a bonding distance (1.02 Å). So this value isn't comparable with an intact ion's.", "ωB97M-V": 9.3, "PBE0-D3(BJ)": 9.24, "r²SCAN-D4": 9.25, "B2GP-PLYP-D3(BJ)": 9.26, "CCSD(T)": 9.41}, {"member": "e⁻ + nBuNH2 → CH3CH2CH2CHNH2⁺ + H + 2 e⁻", "note": "It's within the check.", "ωB97M-V": 9.3, "PBE0-D3(BJ)": 9.25, "r²SCAN-D4": 9.25, "B2GP-PLYP-D3(BJ)": 9.26, "CCSD(T)": 9.41}, {"member": "e⁻ + tBuNH2 → CH3C(CH2)(CH3)NH2⁺ (rearranged) + H + 2 e⁻", "note": "CH3C(CH2)(CH3)NH2⁺ has 1 stretched or broken C–C bond (2.54 Å) and 1 new C–C contact at a bonding distance (1.53 Å). So this value isn't comparable with an intact ion's.", "ωB97M-V": 9.12, "PBE0-D3(BJ)": 9.01, "r²SCAN-D4": 9.04, "B2GP-PLYP-D3(BJ)": 9.07, "CCSD(T)": 9.27}, {"member": "e⁻ + tBuNH2 → NHtBu⁺ (rearranged) + H + 2 e⁻", "note": "NHtBu⁺ has 1 stretched or broken C–C bond (2.46 Å) and 1 new C–N contact at a bonding distance (1.47 Å). So this value isn't comparable with an intact ion's.", "ωB97M-V": 9.17, "PBE0-D3(BJ)": 9.05, "r²SCAN-D4": 9.07, "B2GP-PLYP-D3(BJ)": 9.1, "CCSD(T)": 9.3}, {"member": "e⁻ + nHexNH2 → CH3CH2CH2CH2CH2CH2NH⁺ (rearranged) + H + 2 e⁻", "note": "CH3CH2CH2CH2CH2CH2NH⁺ has 1 stretched or broken C–H bond (2.01 Å) and 1 new N–H contact at a bonding distance (1.02 Å). So this value isn't comparable with an intact ion's.", "ωB97M-V": 9.28, "PBE0-D3(BJ)": 9.22, "r²SCAN-D4": 9.23, "B2GP-PLYP-D3(BJ)": 9.23, "CCSD(T)": 9.38}, {"member": "e⁻ + nHexNH2 → CH3CH2CH2CH2CH2CHNH2⁺ + H + 2 e⁻", "note": "It's within the check.", "ωB97M-V": 9.29, "PBE0-D3(BJ)": 9.23, "r²SCAN-D4": 9.24, "B2GP-PLYP-D3(BJ)": 9.26, "CCSD(T)": 9.39}, {"member": "e⁻ + H2NCH2CH2NH2 → NH2CH2CH2NH⁺ (rearranged) + H + 2 e⁻", "note": "NH2CH2CH2NH⁺ has 1 stretched or broken C–H bond (1.95 Å) and 1 new N–H contact at a bonding distance (1.03 Å). So this value isn't comparable with an intact ion's.", "ωB97M-V": 9.18, "PBE0-D3(BJ)": 9.12, "r²SCAN-D4": 9.15, "B2GP-PLYP-D3(BJ)": 9.14, "CCSD(T)": 9.28}, {"member": "e⁻ + H2NCH2CH2NH2 → NH2CHCH2NH2⁺ + H + 2 e⁻", "note": "It's within the check.", "ωB97M-V": 9.18, "PBE0-D3(BJ)": 9.12, "r²SCAN-D4": 9.15, "B2GP-PLYP-D3(BJ)": 9.14, "CCSD(T)": 9.28}, {"member": "e⁻ + aniline → C6H6N⁺ (from the SMILES [NH]c1ccccc1) + H + 2 e⁻", "note": "It's within the check.", "ωB97M-V": 11.85, "PBE0-D3(BJ)": 11.87, "r²SCAN-D4": 11.85, "B2GP-PLYP-D3(BJ)": 11.77, "CCSD(T)": 11.84}], "agreement": {"margin": 0.05, "all methods": {"on_each_member's_sign": {"agree": 20, "disagree": 0}, "on_each_pair's_order": {"agree": 164, "disagree": 0, "too_close_to_tell": 26}}, "PBE0-D3(BJ) against ωB97M-V": {"on_each_member's_sign": {"agree": 20, "disagree": 0}, "on_each_pair's_order": {"agree": 166, "disagree": 0, "too_close_to_tell": 24}, "mean_difference": -0.0555, "mean_absolute_difference_as_percent_of_the_mean_size": 0.6, "mean_absolute_difference_in_changes_between_members_as_percent_of_their_mean_size": 3.8}, "r²SCAN-D4 against ωB97M-V": {"on_each_member's_sign": {"agree": 20, "disagree": 0}, "on_each_pair's_order": {"agree": 166, "disagree": 0, "too_close_to_tell": 24}, "mean_difference": -0.05, "mean_absolute_difference_as_percent_of_the_mean_size": 0.6, "mean_absolute_difference_in_changes_between_members_as_percent_of_their_mean_size": 4.4}, "B2GP-PLYP-D3(BJ) against ωB97M-V": {"on_each_member's_sign": {"agree": 20, "disagree": 0}, "on_each_pair's_order": {"agree": 166, "disagree": 0, "too_close_to_tell": 24}, "mean_difference": -0.049, "mean_absolute_difference_as_percent_of_the_mean_size": 0.5, "mean_absolute_difference_in_changes_between_members_as_percent_of_their_mean_size": 1.5}, "CCSD(T) against ωB97M-V": {"on_each_member's_sign": {"agree": 20, "disagree": 0}, "on_each_pair's_order": {"agree": 164, "disagree": 0, "too_close_to_tell": 26}, "mean_difference": 0.095, "mean_absolute_difference_as_percent_of_the_mean_size": 1.0, "mean_absolute_difference_in_changes_between_members_as_percent_of_their_mean_size": 4.2}}}, {"quantity": "the threshold at 0 K of dissociative attachment, with the electron on what remains, in eV", "methods_and_checks": ["A threshold is the least energy that an electron has to bring for the parts at rest, with no barrier or resonance calculated, and a negative one means that the step gives out energy. Single points in PySCF, in a triple-zeta basis with diffuse functions (quadruple zeta for CCSD(T)), on ωB97X-D3(BJ) structures, with a shared spin–orbit shift and, unless the value is vertical, zero-point energy. A member may never have been made. Each ion has the lowest form that any start reached. Other isomers weren't searched for, and may lie lower. Thresholds of attachment aren't checked against measurements."], "members": [{"member": "e⁻ + NH3 → NH2⁻ + H", "ωB97M-V": 3.87, "PBE0-D3(BJ)": 3.87, "r²SCAN-D4": 3.83, "B2GP-PLYP-D3(BJ)": 3.81, "CCSD(T)": 3.81}, {"member": "e⁻ + MeNH2 → CH2NH2⁻ + H", "ωB97M-V": 4.44, "PBE0-D3(BJ)": 4.46, "r²SCAN-D4": 4.44, "B2GP-PLYP-D3(BJ)": 4.46, "CCSD(T)": 4.44}, {"member": "e⁻ + MeNH2 → NHMe⁻ + H", "ωB97M-V": 3.8, "PBE0-D3(BJ)": 3.78, "r²SCAN-D4": 3.72, "B2GP-PLYP-D3(BJ)": 3.76, "CCSD(T)": 3.77}, {"member": "e⁻ + EtNH2 → CH3CHNH2⁻ + H", "ωB97M-V": 4.34, "PBE0-D3(BJ)": 4.3, "r²SCAN-D4": 4.24, "B2GP-PLYP-D3(BJ)": 4.32, "CCSD(T)": 4.31}, {"member": "e⁻ + EtNH2 → NH2CH2CH2⁻ + H", "ωB97M-V": 4.05, "PBE0-D3(BJ)": 4.04, "r²SCAN-D4": 4.0, "B2GP-PLYP-D3(BJ)": 4.03, "CCSD(T)": 4.01}, {"member": "e⁻ + EtNH2 → NHEt⁻ + H", "ωB97M-V": 3.66, "PBE0-D3(BJ)": 3.64, "r²SCAN-D4": 3.57, "B2GP-PLYP-D3(BJ)": 3.61, "CCSD(T)": 3.62}, {"member": "e⁻ + nPrNH2 → CH3CH2CH2NH⁻ + H", "ωB97M-V": 3.6, "PBE0-D3(BJ)": 3.59, "r²SCAN-D4": 3.51, "B2GP-PLYP-D3(BJ)": 3.55, "CCSD(T)": 3.56}, {"member": "e⁻ + nPrNH2 → CH3CH2CHNH2⁻ + H", "ωB97M-V": 4.2, "PBE0-D3(BJ)": 4.16, "r²SCAN-D4": 4.1, "B2GP-PLYP-D3(BJ)": 4.17, "CCSD(T)": 4.16}, {"member": "e⁻ + iPrNH2 → (CH3)2CNH2⁻ + H", "ωB97M-V": 4.12, "PBE0-D3(BJ)": 4.03, "r²SCAN-D4": 3.94, "B2GP-PLYP-D3(BJ)": 4.03, "CCSD(T)": 4.04}, {"member": "e⁻ + iPrNH2 → CH3CH(CH2)NH2⁻ + H", "ωB97M-V": 4.04, "PBE0-D3(BJ)": 4.03, "r²SCAN-D4": 3.98, "B2GP-PLYP-D3(BJ)": 4.03, "CCSD(T)": 4.01}, {"member": "e⁻ + iPrNH2 → NHiPr⁻ + H", "ωB97M-V": 3.54, "PBE0-D3(BJ)": 3.5, "r²SCAN-D4": 3.41, "B2GP-PLYP-D3(BJ)": 3.47, "CCSD(T)": 3.49}, {"member": "e⁻ + nBuNH2 → CH3CH2CH2CH2NH⁻ + H", "ωB97M-V": 3.57, "PBE0-D3(BJ)": 3.57, "r²SCAN-D4": 3.49, "B2GP-PLYP-D3(BJ)": 3.54, "CCSD(T)": 3.54}, {"member": "e⁻ + nBuNH2 → CH3CH2CH2CHNH2⁻ + H", "ωB97M-V": 4.19, "PBE0-D3(BJ)": 4.17, "r²SCAN-D4": 4.1, "B2GP-PLYP-D3(BJ)": 4.18, "CCSD(T)": 4.17}, {"member": "e⁻ + tBuNH2 → CH3C(CH2)(CH3)NH2⁻ + H", "ωB97M-V": 4.04, "PBE0-D3(BJ)": 4.05, "r²SCAN-D4": 3.99, "B2GP-PLYP-D3(BJ)": 4.04, "CCSD(T)": 4.01}, {"member": "e⁻ + tBuNH2 → NHtBu⁻ + H", "ωB97M-V": 3.52, "PBE0-D3(BJ)": 3.5, "r²SCAN-D4": 3.41, "B2GP-PLYP-D3(BJ)": 3.46, "CCSD(T)": 3.45}, {"member": "e⁻ + nHexNH2 → CH3CH2CH2CH2CH2CH2NH⁻ + H", "ωB97M-V": 3.52, "PBE0-D3(BJ)": 3.52, "r²SCAN-D4": 3.43, "B2GP-PLYP-D3(BJ)": 3.5, "CCSD(T)": 3.49}, {"member": "e⁻ + nHexNH2 → CH3CH2CH2CH2CH2CHNH2⁻ + H", "ωB97M-V": 4.15, "PBE0-D3(BJ)": 4.12, "r²SCAN-D4": 4.05, "B2GP-PLYP-D3(BJ)": 4.14, "CCSD(T)": 4.13}, {"member": "e⁻ + H2NCH2CH2NH2 → NH2CH2CH2NH⁻ + H", "ωB97M-V": 3.39, "PBE0-D3(BJ)": 3.37, "r²SCAN-D4": 3.29, "B2GP-PLYP-D3(BJ)": 3.35, "CCSD(T)": 3.35}, {"member": "e⁻ + H2NCH2CH2NH2 → NH2CHCH2NH2⁻ + H", "ωB97M-V": 3.99, "PBE0-D3(BJ)": 3.95, "r²SCAN-D4": 3.89, "B2GP-PLYP-D3(BJ)": 3.96, "CCSD(T)": 3.95}, {"member": "e⁻ + aniline → C6H6N⁻ (from the SMILES [NH]c1ccccc1) + H", "ωB97M-V": 2.33, "PBE0-D3(BJ)": 2.28, "r²SCAN-D4": 2.2, "B2GP-PLYP-D3(BJ)": 2.26, "CCSD(T)": 2.26}], "agreement": {"margin": 0.05, "all methods": {"on_each_member's_sign": {"agree": 20, "disagree": 0}, "on_each_pair's_order": {"agree": 166, "disagree": 1, "too_close_to_tell": 23}}, "PBE0-D3(BJ) against ωB97M-V": {"on_each_member's_sign": {"agree": 20, "disagree": 0}, "on_each_pair's_order": {"agree": 170, "disagree": 0, "too_close_to_tell": 20}, "mean_difference": -0.0215, "mean_absolute_difference_as_percent_of_the_mean_size": 0.6, "mean_absolute_difference_in_changes_between_members_as_percent_of_their_mean_size": 5.5}, "r²SCAN-D4 against ωB97M-V": {"on_each_member's_sign": {"agree": 20, "disagree": 0}, "on_each_pair's_order": {"agree": 169, "disagree": 1, "too_close_to_tell": 20}, "mean_difference": -0.0885, "mean_absolute_difference_as_percent_of_the_mean_size": 2.3, "mean_absolute_difference_in_changes_between_members_as_percent_of_their_mean_size": 8.4}, "B2GP-PLYP-D3(BJ) against ωB97M-V": {"on_each_member's_sign": {"agree": 20, "disagree": 0}, "on_each_pair's_order": {"agree": 169, "disagree": 0, "too_close_to_tell": 21}, "mean_difference": -0.0345, "mean_absolute_difference_as_percent_of_the_mean_size": 1.0, "mean_absolute_difference_in_changes_between_members_as_percent_of_their_mean_size": 6.5}, "CCSD(T) against ωB97M-V": {"on_each_member's_sign": {"agree": 20, "disagree": 0}, "on_each_pair's_order": {"agree": 170, "disagree": 0, "too_close_to_tell": 20}, "mean_difference": -0.0395, "mean_absolute_difference_as_percent_of_the_mean_size": 1.0, "mean_absolute_difference_in_changes_between_members_as_percent_of_their_mean_size": 4.3}}}]}